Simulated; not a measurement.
{"formula": "Sc3Ru2", "space_group": "P4/mmm", "property": "magnetic ordering temperature, exchange couplings and magnons", "method": {"name": "r²SCAN linear response, with a classical Monte Carlo", "program": "The DFT code and UppASD 6.0.2"}, "notes": ["The spins are turned slightly, with all the electrons free to relax, and the energy is mapped on E = −Σ J e·e over pairs of unit vectors, so a positive J favours parallel spins.", "The model leaves out anisotropy, which can hold a collinear order against a small gain.", "The Curie–Weiss temperature is much rougher than an ordering temperature, and can have the wrong sign where couplings compete.", "A coupling's neighbours are the number of such pairs that an atom of its first site has, on average.", "An element's sites are numbered as they come in the structure.", "The remaining notes are on the crystal's structure and ground state.", "r²SCAN can give a metal moments that are too large, or that the real one lacks, and can choose the wrong order."], "caution": "Some of these results are doubtful; see the notes after them.", "values": {"curie_temperature_K": null, "mean_field_temperature_K": null, "curie_weiss_temperature_K": 305, "model_keeps_the_order": false, "magnon_bandwidth_meV": null, "mean_spins_with_what_they_induce_μB": {"Sc2": 1.17}, "chief_couplings": [{"pair": "Sc2–Sc2", "distance_Å": 3.22, "neighbours": 4, "J_meV": 42.6}, {"pair": "Sc2–Sc2", "distance_Å": 4.56, "neighbours": 4, "J_meV": -15.2}, {"pair": "Sc2–Sc2", "distance_Å": 6.45, "neighbours": 4, "J_meV": -13.3}, {"pair": "Sc2–Sc2", "distance_Å": 7.21, "neighbours": 8, "J_meV": 1.7}, {"pair": "Sc2–Sc2", "distance_Å": 9.67, "neighbours": 4, "J_meV": 2.3}, {"pair": "Sc2–Sc2", "distance_Å": 17.75, "neighbours": 8, "J_meV": 0.9}]}, "structure": {"cell": {"a": 3.224, "c": 17.454}, "sites": [["Sc", "1a", 0, 0, 0], ["Sc", "1d", 0.5, 0.5, 0.5], ["Sc", "2g", 0, 0, 0.1805], ["Sc", "2g", 0, 0, 0.3578], ["Ru", "2h", 0.5, 0.5, 0.0915], ["Ru", "2h", 0.5, 0.5, 0.2769]], "relaxed_in": "r²SCAN", "starting_structure": "a calculated one from the Alexandria database"}, "ground_state": {"method": "r²SCAN", "program": "dft", "energy_above_hull_meV_per_atom": 80, "magnetic_order": "ferromagnetic", "kind_of_order_is_decided_in_this_method": false}, "notes_on_the_results": {"notes": ["In this calculation it is a metal. The moment on Sc4 (0.16 μB) counts as induced, and not as a spin. Induced moments are by Hirshfeld's partitioning.", "All of one atom's couplings add up to: Sc2 +78.7 meV. The model fades them out between 12 and 24 Å, and each sum is of the faded ones, though the chief couplings are given whole.", "Cooled in UppASD, the model ends in a spiral or canted state, 5.2 meV per spin below this order. That gain is 11.7% of the cooled state's energy. In that state the Sc2–Sc2 pairs at 3.22 Å that are parallel in this order have a mean cosine of +0.50, and the Sc2–Sc2 pairs at 6.45 Å that are parallel in this order have a mean cosine of −0.50.", "In a classical Monte Carlo (UppASD) the cooled state orders at 59 K, against 345 K in mean field. Since that state isn't the collinear order that was calculated, neither of its temperatures is given as a value. Couplings from small turns may not hold so far from the calculated order, so they suggest only that turning some spins would lower it. In one direction its order has next to no stiffness, since its layers or chains are hardly coupled or since couplings cancel, and a lone layer or chain of such spins never quite orders. So the Monte Carlo's figure is only an estimate: the temperature at which the order spreads across the finite sample that was simulated, or across one of its layers. Whether and where the real crystal orders would depend on its anisotropy and on quantum fluctuations, which are left out.", "The response is on a k-mesh of 675 points, with a smearing of 0.1 eV.", "A metal's distant couplings converge slowly. In our test on 142 metals of up to 16 atoms, by the force theorem, a k-mesh 1.5 times as fine, with the couplings faded out by 36 Å, changed the mean-field temperature by a median 1%. It changed those stiffnesses and magnon speeds that we would give as values by a median 3%, and one in ten by over 14%, and it reversed the order's stability against small turns in 9 of the metals.", "The remaining notes are on the crystal's structure and ground state.", "The crystal lies 80 meV per atom above another structure of this formula, one built by analogy with a form of Ru₂Al₃, in space group I4/mmm.", "The magnetic order is undecided, since the lowest states are too close to rank with confidence."]}, "run_times": {"this_property": ["r²SCAN single point (10 atoms, 72 k-points, spin-polarised, light settings): 14 s on 4 vCPUs (Intel Xeon).", "r²SCAN single point with exchange couplings (10 atoms, 675 k-points, spin-polarised): 21 min on 8 vCPUs (Intel Xeon).", "UppASD, classical Heisenberg Monte Carlo temperature scan with the model's ground state (1 spin and 177 couplings per cell, supercells of some thousands of spins): 6.0 min on 2 vCPUs (AMD EPYC).", "Together these used 3.0 vCPU-hours."]}}